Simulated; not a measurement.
{"formula": "Ba2CaCuMn2F14", "space_group": "C2/c", "property": "effective masses", "method": {"name": "r²SCAN+U without spin–orbit coupling or phonons, as the bare bands' conductivity masses, averaged over each edge's carriers at 300 K", "program": "The DFT code and BoltzTraP2 26.3.1"}, "notes": ["A carrier's mass is the harmonic mean over directions.", "The distance to the next band is the least at one k-point, among the states within 0.1 eV of the edge.", "A density-of-states mass is that of one band with both spins which would hold as many carriers.", "Spin–orbit coupling splits a degenerate valence top, and can make the holes' density-of-states mass lighter.", "The moments are held in their order, which a real crystal may have lost at 300 K. Another order, even of nearly the same energy, can halve or double a heavy mass.", "Values are capped at 50 mₑ. A heavier mass is only rough, and the interpolation's noise can make it far too light.", "These masses can depend strongly on the U, and with the same U two codes differed by a quarter in one of our tests. Real carriers in such a crystal may hop as small polarons, which are left out.", "Coordinates of k are in the reciprocal axes of the conventional cell.", "The remaining notes are on the crystal's structure and ground state.", "r²SCAN+U can choose the wrong magnetic order, or give one to a crystal that really has none."], "caution": "Some of these results are doubtful; see the notes after them.", "values": {"electron_mass_mₑ": 40, "electron_masses_by_direction_mₑ": {"along b": 28, "along [101]": 38, "at 4° from [10−1]": "over 50"}, "electron_density_of_states_mass_mₑ": 13, "effective_density_of_conduction_states_at_300_K_per_cm3": 1.2e+21, "conduction_bottom_at": "zone-boundary point k = (1, 0, 0)", "distance_to_the_next_conduction_band_of_its_spin_eV": 0.0, "distance_to_the_conduction_bottom_of_the_other_spin_eV": 2.01, "hole_mass_mₑ": 17, "hole_masses_by_direction_mₑ": {"along b": 5.5, "at 19° from a": "over 50", "at 19° from the normal to the ab plane": "over 50"}, "hole_density_of_states_mass_mₑ": 11, "effective_density_of_valence_states_at_300_K_per_cm3": 9.6e+20, "valence_top_at": "Γ", "distance_to_the_next_valence_band_of_its_spin_eV": 0.0, "distance_to_the_valence_top_of_the_other_spin_eV": 0.79}, "structure": {"cell": {"a": 13.675, "b": 5.396, "c": 14.865, "beta": 93.56}, "sites": [["Ba", "8f", 0.1883, 0.441, 0.1252], ["Ca", "4e", 0, 0.926, 0.25], ["Cu", "4a", 0, 0, 0], ["Mn", "8f", 0.122, 0.4813, 0.3776], ["F", "8f", 0.0047, 0.4263, 0.6566], ["F", "8f", 0.0532, 0.0694, 0.1179], ["F", "8f", 0.0825, 0.2857, 0.49], ["F", "8f", 0.1212, 0.2192, 0.2939], ["F", "8f", 0.1377, 0.2382, 0.9537], ["F", "8f", 0.1609, 0.2765, 0.7724], ["F", "8f", 0.2493, 0.0849, 0.5922]], "relaxed_in": "r²SCAN+U (U = 1.7 eV on Mn)", "starting_structure": "a calculated one from the Materials Project"}, "ground_state": {"method": "r²SCAN+U", "program": "dft", "energy_above_hull_meV_per_atom": 0, "magnetic_order": "ferrimagnetic", "kind_of_order_is_decided_in_this_method": false}, "notes_on_the_results": {"notes": ["Electrons, whose edge lies at the zone-boundary point k = (1, 0, 0): 28.0 mₑ along b, 37.9 along [101] and 75 at 4° from [10−1], with a harmonic mean of 39.8. Their density-of-states mass, that of one band with both spins which would hold as many carriers as all their valleys do, is 12.8 mₑ. At the edge's own wavevector, the next band of its spin lies 0.02 eV higher. Among the states within 0.1 eV of the edge, that vertical distance falls to zero. The other spin's edge lies about 2.01 eV higher.", "The valence band comes within 0.02 eV of its top at the zone-boundary point k = (1, 0, 0) too.", "Holes, whose edge lies at Γ: 5.54 mₑ along b, 2500 at 19° from a and 5300 at 19° from the normal to the ab plane, with a harmonic mean of 16.6. Their band comes within 0.02 eV of that edge at the zone-boundary point k = (1, 0, 0), where the gap counts as direct. Their density-of-states mass, that of one band with both spins which would hold as many carriers as all their valleys do, is 11.4 mₑ. Two bands of one spin meet at the edge, to within 5 meV. The other spin's edge lies about 0.79 eV lower.", "HSE06 puts a band edge in another valley, so the masses may differ from these.", "The gap of these bands, 1.71 eV, is well under HSE06's, 3.85, but HSE06 can overstate the gaps of such compounds, so either may be the nearer.", "The remaining notes are on the crystal's structure and ground state.", "The magnetic order is undecided, since the lowest states are too close to rank with confidence.", "The crystal has moments on Cu, which has no U, and in our tests on such compounds the gap in r²SCAN+U was typically a third of HSE06's."], "on_the_method": {"known_error": "We have no test on magnets or on bands as narrow as its electrons' and holes', whose masses depend strongly on the functional and the U, and whose real carriers often hop as small polarons."}}, "run_times": {"this_property": ["r²SCAN+U single point with band energies, 7 runs (40 atoms, 80 k-points, spin-polarised): from 48 s (bands at 1 k-point) to 3.3 min (bands at 160 k-points) on 16 vCPUs (AMD EPYC), summing to 16 min.", "BoltzTraP2, band interpolation and Boltzmann transport (40 atoms, 12 bands, 89 irreducible k-points): 4 s on 4 vCPUs (AMD EPYC).", "Together these used 4.2 vCPU-hours."]}}